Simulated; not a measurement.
{"material": "RuGa on α-Ga₂O₃(0001)", "family": "contacts to zinc oxide and gallium oxide", "design": {"semiconductor": "alpha-Ga2O3", "face": "(0001)", "contact": "RuGa"}, "name": "RuGa on α-Ga₂O₃(0001)", "semiconductor": "alpha-Ga2O3", "semiconductor_face": "(0001)", "contact": "RuGa", "contact_structure": "relaxed from COD 1523920", "contact_space_group": "Pm-3m", "spin": "none, so any magnetic order is left out", "terminating_element": null, "segregated_element": null, "method": "Periodic cells of alternating semiconductor and contact, each with two interfaces and its own orientation of the contact, which takes the strain. The learned potential PET-MAD chose each cell's endings and arrangement. Our DFT code then relaxed all but the semiconductor's middle in r²SCAN (PAW, 480 eV). A barrier joins r²SCAN's Fermi level to the bulk's HSE06 band edges through the electrostatic potential in that middle, with spin–orbit coupling in the valence edge. It and the interface energy are means of the cell's two interfaces. The interface energy is against the bulk semiconductor and the strained contact, whose strain energy is the learned potential's, at the chemical potentials given, which are in the middle of any range that is left free, and against the pure element for any added atoms. That with no reservoir has each cell at the potentials that favour it least, of those that the two crystals allow. A relaxation has settled once its forces are under 0.12 eV/Å and the next step promises under 0.03 eV, or once they are under 0.35 eV/Å and two steps have gained under 0.03 eV.", "check_against_measurements": {"summary": "This method failed its comparison with measurements on such contacts. Against published electron barriers of 28 contacts on ZnO and β-Ga₂O₃, it was 0.57 eV off (root mean square), and 0.28 eV too low on average. The difference between two contacts was 0.75 eV off, which is worse than the 0.25 eV of predicting none, as it makes barriers vary with the metal far more than measured ones do. Compounds and interface energies are unchecked. That comparison came before the search was made to favour stoichiometric faces, and a rerun of most of its cases was still worse than predicting none. The calculated gaps of ZnO and β-Ga₂O₃ are only 2.50 and 4.19 eV, against a measured 3.35 (as quoted in Allen's thesis, University of Canterbury, 2008) and 4.88 (as quoted by Mock et al., Physical Review B 96, 245205, 2017), so hole barriers are probably too low. So these values are this method's, and aren't known to be a real contact's.", "properties": {}}, "notes": ["every interface is clean and at 0 K; the search lets the outer 3 to 4 Å of each crystal mix, which for a reactive metal can take up most or all of the contact, as that may be only 11 Å thick", "the search is short and can miss the lowest arrangement, and the barriers have no image lowering or band bending", "the k-mesh is shifted to leave out the zone's centre, so states at a band's very edge aren't sampled; a negative barrier means that the Fermi level lies in the band, and its size is rough", "VASP supplied the band edges' small steps from the k-mesh to the true extrema, and the spin–orbit shift", "in choosing the cells, any more or less O than a stoichiometric face has was priced at whichever end of the semiconductor's range of chemical potentials favours it least"], "caution": "Some of these results are doubtful; see the notes after them.", "electron_barrier_eV": 0.84, "hole_barrier_eV": 3.79, "hse06_band_gap_eV": 4.62, "interface_energy_J_per_m2": 1.55, "interface_energy_with_no_reservoir_J_per_m2": 1.79, "values_are": "means over the cells", "cells_without_a_result": 0, "barrier_standard_error_eV": 0.53, "barrier_standard_error_is": "from these cells' scatter", "chemical_potentials_against_the_elements_eV": {"Ga": -0.32, "O": -3.23, "Ru": -0.32}, "cells": [{"contact_face": "(111)", "contact_strains_percent": [1.8, 1.8], "area_angstrom2": 64.5, "formula": "Ga98O99Ru25", "electron_barrier_eV": 1.37, "hole_barrier_eV": 3.26, "interface_energy_J_per_m2": 1.61, "rough_electron_barriers_at_the_semiconductors_upper_and_lower_faces_from_the_field_in_its_middle_eV": [1.58, 1.15], "k_mesh": [4, 4, 1], "largest_force_eV_per_angstrom": 0.082, "relaxation_settled": true, "thickest_mixed_layer_angstrom": 0.0, "contact_atoms": 57, "contact_atoms_over_3.6_angstrom_from_the_semiconductors": 40, "structure_from_the_learned_potential": {"lattice_angstrom": [[0.0, 8.633, 0.0], [-7.476, -4.317, 0.0], [0.928, 2.552, 38.779]], "species": ["Ru", "Ru", "Ru", "Ru", "Ga", "Ga", "Ga", "Ga", "Ru", "Ru", "Ga", "Ga", "Ga", "Ga", "Ga", "Ga", "O", "Ga", "O", "O", "O", "O", "O", "O", "O", "O", "Ga", "Ga", "Ga", "Ga", "Ga", "Ga", "O", "O", "O", "O", "O", "O", "O", "O", "O", "Ga", "Ga", "Ga", "Ga", "Ga", "Ga", "O", "O", "O", "O", "O", "O", "O", "O", "O", "Ga", "Ga", "Ga", "Ga", "Ga", "Ga", "O", "O", "O", "O", "O", "O", "O", "O", "O", "Ga", "Ga", "Ga", "Ga", "Ga", "Ga", "O", "O", "O", "O", "O", "O", "O", "O", "O", "Ga", "Ga", "Ga", "Ga", "Ga", "Ga", "O", "O", "O", "O", "O", "O", "O", "O", "O", "Ga", "Ga", "Ga", "Ga", "Ga", "Ga", "O", "O", "O", "O", "O", "O", "O", "O", "O", "Ga", "Ga", "Ga", "Ga", "Ga", "Ga", "O", "O", "O", "O", "O", "O", "O", "O", "O", "Ga", "Ga", "Ga", "Ga", "Ga", "Ga", "O", "O", "O", "O", "O", "O", "O", "O", "O", "Ga", "Ga", "Ga", "Ga", "Ga", "Ga", "O", "O", "O", "O", "O", "O", "O", "O", "O", "Ga", "Ga", "Ga", "Ga", "Ga", "Ga", "O", "O", "O", "O", "O", "O", "O", "O", "O", "Ga", "Ga", "Ga", "Ga", "Ga", "Ga", "Ga", "Ru", "Ru", "Ru", "Ga", "Ga", "Ga", "Ga", "Ru", "Ru", "Ru", "Ru", "Ga", "Ga", "Ga", "Ga", "Ru", "Ru", "Ru", "Ru", "Ga", "Ga", "Ga", "Ga", "Ru", "Ru", "Ru", "Ru", "Ga", "Ga", "Ga", "Ga", "Ru", "Ru", "Ru", "Ru", "Ga", "Ga", "Ga", "Ga"], "cartesian_positions_angstrom": [[-2.897, 3.443, -16.208], [-6.597, -3.028, -16.082], [-6.686, 1.247, -16.041], [-2.917, -0.849, -15.963], [-1.562, 1.322, -15.293], [-1.697, 5.661, -15.282], [-5.415, -0.89, -15.253], [-5.403, 3.484, -15.23], [-0.378, 7.805, -14.443], [-4.252, 1.284, -14.236], [-2.704, 3.345, -13.897], [-6.861, 1.325, -13.553], [-2.466, -0.249, -13.287], [-4.894, 2.864, -12.365], [-0.0, 0.146, -12.113], [-4.862, 0.069, -12.05], [-6.74, 0.375, -11.844], [-2.337, 4.405, -11.794], [-1.823, 0.051, -11.383], [-4.187, 4.295, -11.305], [-4.088, -1.408, -11.284], [-6.697, -2.72, -11.245], [-1.642, 5.972, -11.23], [-6.46, 3.034, -11.21], [-1.544, 2.896, -11.082], [-4.268, 1.622, -10.998], [-5.018, -2.826, -10.417], [-7.44, 1.527, -10.393], [-2.504, 1.479, -10.285], [-2.516, -1.416, -9.995], [-0.053, 2.787, -9.879], [-4.99, 2.905, -9.601], [-5.79, -1.513, -9.066], [-3.478, 5.773, -9.048], [-0.706, 4.447, -9.049], [-0.772, 7.115, -9.042], [-3.241, 0.113, -8.999], [-5.988, 1.431, -8.983], [-5.748, 4.482, -8.947], [-0.998, 1.421, -8.944], [-3.252, 2.796, -8.891], [-2.454, 4.379, -8.158], [-4.972, -0.032, -8.157], [-0.032, 8.622, -8.125], [-7.464, 1.427, -7.562], [-4.983, 5.743, -7.552], [-2.487, 1.454, -7.492], [-1.726, 5.639, -6.774], [-4.231, -1.318, -6.767], [-6.716, 3.001, -6.756], [-6.486, -0.005, -6.745], [-4.238, 1.312, -6.747], [-6.72, -3.003, -6.739], [-1.714, 3.03, -6.731], [-3.997, 4.324, -6.731], [-1.517, -0.002, -6.718], [0.013, 2.88, -5.9], [-2.5, -1.444, -5.902], [-4.985, 2.886, -5.893], [-4.99, 0.007, -5.305], [-7.48, -4.313, -5.293], [-2.489, 4.308, -5.305], [-3.252, -0.127, -4.504], [-0.759, 1.571, -4.492], [-3.471, 2.872, -4.499], [-5.74, 4.19, -4.498], [-3.247, 5.885, -4.506], [-5.958, -1.44, -4.498], [-0.751, 4.195, -4.499], [-5.744, 1.574, -4.498], [-0.979, 7.188, -4.502], [-2.492, 1.439, -3.657], [-4.984, -2.878, -3.657], [0.0, 5.755, -3.657], [0.0, 2.878, -3.064], [-2.492, -1.439, -3.064], [-4.984, 2.878, -3.064], [-6.72, 0.128, -2.24], [-1.736, 2.75, -2.24], [-6.498, -2.878, -2.24], [-1.736, 0.128, -2.24], [-4.228, -1.567, -2.24], [-1.513, 5.755, -2.24], [-4.228, 4.445, -2.24], [-6.72, 2.75, -2.24], [-4.005, 1.439, -2.24], [-4.984, 0.0, -1.417], [-7.476, -4.316, -1.417], [-2.492, 4.316, -1.417], [-2.492, 1.439, -0.823], [-4.984, 5.755, -0.823], [-7.476, 1.439, -0.823], [-0.757, 1.311, 0.0], [-5.741, -1.311, 0.0], [-0.979, 4.316, 0.0], [-3.249, 5.627, 0.0], [-0.757, 7.322, 0.0], [-3.471, 0.0, 0.0], [-5.741, 1.311, 0.0], [-3.249, 3.006, 0.0], [-5.963, 4.316, 0.0], [0.0, 2.878, 0.823], [-2.492, -1.439, 0.823], [-4.984, 2.878, 0.823], [-4.984, 0.0, 1.417], [-7.476, -4.316, 1.417], [-2.492, 4.316, 1.417], [-4.228, 1.567, 2.24], [-6.72, -0.128, 2.24], [-4.005, -1.439, 2.24], [-6.72, -2.75, 2.24], [-1.736, -0.128, 2.24], [-6.498, 2.878, 2.24], [-1.736, 5.884, 2.24], [-4.228, 4.188, 2.24], [-1.513, 2.878, 2.24], [-2.492, 1.439, 3.064], [-4.984, -2.878, 3.064], [0.0, 5.755, 3.064], [0.0, 2.878, 3.657], [-2.492, -1.439, 3.657], [-4.984, 2.878, 3.657], [-5.74, -1.571, 4.49], [-3.248, 0.133, 4.503], [-5.956, 1.439, 4.49], [-0.763, 7.063, 4.487], [-5.734, 4.442, 4.495], [-0.979, 1.442, 4.501], [-3.25, 2.743, 4.507], [-0.758, 4.442, 4.491], [-3.468, 5.758, 4.496], [-4.987, -0.004, 5.299], [-7.476, -4.321, 5.301], [-2.491, 4.317, 5.311], [-2.487, 1.437, 5.915], [-4.97, -2.867, 5.898], [-0.013, 5.743, 5.892], [-6.751, 2.992, 6.703], [-3.975, 4.318, 6.728], [-6.484, 0.008, 6.713], [-6.709, -3.014, 6.722], [-4.21, -1.297, 6.739], [-1.521, -0.006, 6.749], [-1.728, 5.61, 6.751], [-1.722, 3.014, 6.751], [-4.228, 1.335, 6.781], [-5.02, 2.918, 7.446], [-7.443, -1.437, 7.504], [-2.482, 7.172, 7.561], [-4.966, 0.024, 8.154], [-0.018, 0.001, 8.163], [-2.451, 4.277, 8.182], [-5.706, 4.122, 8.855], [-5.924, -1.424, 8.93], [-0.793, 1.586, 8.938], [-3.263, 5.849, 8.974], [-0.974, 7.198, 8.996], [-3.265, -0.12, 9.069], [-0.709, 4.237, 9.053], [-3.369, 2.812, 9.097], [-5.81, 1.472, 9.073], [-4.99, 5.712, 9.783], [-2.405, 1.388, 9.984], [-0.048, 5.837, 10.036], [-4.974, 2.757, 10.231], [-7.434, -1.429, 10.254], [-2.494, -1.443, 10.372], [-6.516, -2.899, 10.906], [-4.385, 4.321, 11.165], [-4.156, -1.699, 11.328], [-1.585, 5.771, 11.214], [-1.731, 0.064, 11.24], [-6.568, 2.741, 11.277], [-1.557, 2.849, 11.39], [-4.106, 1.448, 11.392], [-6.747, -0.164, 11.635], [-2.636, 4.386, 11.854], [-4.918, -0.174, 12.068], [-6.389, 4.378, 12.101], [-1.37, 0.13, 13.059], [-0.455, 3.359, 13.057], [-3.821, 1.905, 13.249], [-4.4, 6.051, 13.346], [-6.897, -2.928, 14.153], [-3.14, 3.993, 14.251], [-3.422, -0.384, 14.269], [-1.947, 6.099, 14.884], [-5.674, 3.74, 15.002], [-5.781, -0.556, 14.995], [-1.923, 1.715, 15.111], [-0.682, 3.846, 15.621], [-0.791, 8.105, 15.758], [-4.468, 1.725, 15.807], [-4.472, 5.968, 15.916], [-6.954, -2.638, 16.712], [-3.219, -0.519, 16.776], [-6.964, 1.666, 16.614], [-3.254, 3.818, 16.804], [-1.948, 5.93, 17.496], [-5.766, 3.816, 17.579], [-1.971, 1.677, 17.598], [-5.716, -0.46, 17.553], [-0.745, 8.12, 18.367], [-4.471, 5.977, 18.436], [-0.72, 3.826, 18.345], [-4.482, 1.677, 18.396], [-3.22, 3.81, 19.315], [-6.962, 1.652, 19.252], [-3.226, -0.486, 19.278], [-6.974, -2.638, 19.259], [-1.978, 5.985, 20.017], [-5.727, 3.825, 20.14], [-1.976, 1.659, 20.2], [-5.712, -0.491, 20.138], [-4.469, 1.672, 20.961], [-0.728, 3.833, 20.954], [-4.462, 5.983, 20.982], [-0.746, 8.12, 20.957], [-3.249, 3.809, 21.89], [-6.936, 1.666, 21.854], [-3.218, -0.447, 21.898], [-6.979, -2.67, 21.781]]}, "structure_relaxed_in_r2scan": {"lattice_angstrom": [[0.0, 8.633, 0.0], [-7.476, -4.317, 0.0], [0.957, 2.528, 38.766]], "species": ["Ru", "Ru", "Ru", "Ru", "Ga", "Ga", "Ga", "Ga", "Ru", "Ru", "Ga", "Ga", "Ga", "Ga", "Ga", "Ga", "O", "Ga", "O", "O", "O", "O", "O", "O", "O", "O", "Ga", "Ga", "Ga", "Ga", "Ga", "Ga", "O", "O", "O", "O", "O", "O", "O", "O", "O", "Ga", "Ga", "Ga", "Ga", "Ga", "Ga", "O", "O", "O", "O", "O", "O", "O", "O", "O", "Ga", "Ga", "Ga", "Ga", "Ga", "Ga", "O", "O", "O", "O", "O", "O", "O", "O", "O", "Ga", "Ga", "Ga", "Ga", "Ga", "Ga", "O", "O", "O", "O", "O", "O", "O", "O", "O", "Ga", "Ga", "Ga", "Ga", "Ga", "Ga", "O", "O", "O", "O", "O", "O", "O", "O", "O", "Ga", "Ga", "Ga", "Ga", "Ga", "Ga", "O", "O", "O", "O", "O", "O", "O", "O", "O", "Ga", "Ga", "Ga", "Ga", "Ga", "Ga", "O", "O", "O", "O", "O", "O", "O", "O", "O", "Ga", "Ga", "Ga", "Ga", "Ga", "Ga", "O", "O", "O", "O", "O", "O", "O", "O", "O", "Ga", "Ga", "Ga", "Ga", "Ga", "Ga", "O", "O", "O", "O", "O", "O", "O", "O", "O", "Ga", "Ga", "Ga", "Ga", "Ga", "Ga", "O", "O", "O", "O", "O", "O", "O", "O", "O", "Ga", "Ga", "Ga", "Ga", "Ga", "Ga", "Ga", "Ru", "Ru", "Ru", "Ga", "Ga", "Ga", "Ga", "Ru", "Ru", "Ru", "Ru", "Ga", "Ga", "Ga", "Ga", "Ru", "Ru", "Ru", "Ru", "Ga", "Ga", "Ga", "Ga", "Ru", "Ru", "Ru", "Ru", "Ga", "Ga", "Ga", "Ga", "Ru", "Ru", "Ru", "Ru", "Ga", "Ga", "Ga", "Ga"], "cartesian_positions_angstrom": [[-2.946, 3.471, -16.238], [-6.677, -3.04, -16.02], [-6.747, 1.279, -16.073], [-2.97, -0.836, -15.992], [-1.678, 1.354, -15.292], [-1.737, 5.668, -15.269], [-5.487, -0.871, -15.25], [-5.426, 3.469, -15.223], [-0.428, 7.863, -14.5], [-4.303, 1.294, -14.236], [-2.717, 3.396, -13.903], [-6.875, 1.377, -13.568], [-2.492, -0.2, -13.291], [-4.846, 2.839, -12.35], [0.005, 0.124, -12.121], [-4.876, 0.061, -12.054], [-6.748, 0.383, -11.84], [-2.331, 4.388, -11.793], [-1.819, 0.038, -11.362], [-4.181, 4.264, -11.234], [-4.105, -1.41, -11.25], [-6.706, -2.742, -11.208], [-1.653, 5.959, -11.201], [-6.446, 3.025, -11.207], [-1.548, 2.893, -11.042], [-4.261, 1.601, -10.977], [-5.022, -2.83, -10.404], [-7.44, 1.525, -10.392], [-2.5, 1.469, -10.272], [-2.52, -1.416, -10.0], [-0.055, 2.777, -9.87], [-4.986, 2.912, -9.621], [-5.799, -1.516, -9.033], [-3.478, 5.778, -9.018], [-0.696, 4.446, -9.019], [-0.77, 7.109, -9.025], [-3.234, 0.109, -8.971], [-5.984, 1.436, -8.968], [-5.746, 4.475, -8.918], [-0.998, 1.418, -8.914], [-3.258, 2.79, -8.865], [-2.452, 4.375, -8.165], [-4.972, -0.027, -8.158], [-0.027, 8.617, -8.121], [-7.466, 1.428, -7.566], [-4.981, 5.746, -7.55], [-2.486, 1.453, -7.49], [-1.728, 5.634, -6.758], [-4.235, -1.316, -6.745], [-6.721, 2.999, -6.735], [-6.486, 0.002, -6.727], [-4.235, 1.31, -6.727], [-6.717, -3.005, -6.718], [-1.715, 3.026, -6.71], [-3.997, 4.333, -6.708], [-1.516, -0.0, -6.697], [0.015, 2.881, -5.898], [-2.5, -1.444, -5.903], [-4.984, 2.888, -5.893], [-4.99, 0.009, -5.308], [-7.48, -4.314, -5.294], [-2.488, 4.31, -5.31], [-3.254, -0.129, -4.487], [-0.756, 1.571, -4.477], [-3.472, 2.875, -4.484], [-5.743, 4.187, -4.482], [-3.245, 5.885, -4.493], [-5.959, -1.436, -4.483], [-0.754, 4.193, -4.484], [-5.742, 1.575, -4.484], [-0.98, 7.191, -4.485], [-2.492, 1.439, -3.657], [-4.984, -2.878, -3.657], [0.0, 5.755, -3.657], [0.0, 2.878, -3.064], [-2.492, -1.439, -3.064], [-4.984, 2.878, -3.064], [-6.72, 0.128, -2.24], [-1.736, 2.75, -2.24], [-6.498, -2.878, -2.24], [-1.736, 0.128, -2.24], [-4.228, -1.567, -2.24], [-1.513, 5.755, -2.24], [-4.228, 4.445, -2.24], [-6.72, 2.75, -2.24], [-4.005, 1.439, -2.24], [-4.984, 0.0, -1.417], [-7.476, -4.316, -1.417], [-2.492, 4.316, -1.417], [-2.492, 1.439, -0.823], [-4.984, 5.755, -0.823], [-7.476, 1.439, -0.823], [-0.757, 1.311, 0.0], [-5.741, -1.311, 0.0], [-0.979, 4.316, 0.0], [-3.249, 5.627, 0.0], [-0.757, 7.322, 0.0], [-3.471, 0.0, 0.0], [-5.741, 1.311, 0.0], [-3.249, 3.006, 0.0], [-5.963, 4.316, 0.0], [0.0, 2.878, 0.823], [-2.492, -1.439, 0.823], [-4.984, 2.878, 0.823], [-4.984, 0.0, 1.417], [-7.476, -4.316, 1.417], [-2.492, 4.316, 1.417], [-4.228, 1.567, 2.24], [-6.72, -0.128, 2.24], [-4.005, -1.439, 2.24], [-6.72, -2.75, 2.24], [-1.736, -0.128, 2.24], [-6.498, 2.878, 2.24], [-1.736, 5.884, 2.24], [-4.228, 4.188, 2.24], [-1.513, 2.878, 2.24], [-2.492, 1.439, 3.064], [-4.984, -2.878, 3.064], [0.0, 5.755, 3.064], [0.0, 2.878, 3.657], [-2.492, -1.439, 3.657], [-4.984, 2.878, 3.657], [-5.738, -1.57, 4.474], [-3.249, 0.134, 4.488], [-5.958, 1.437, 4.472], [-0.759, 7.065, 4.47], [-5.736, 4.444, 4.478], [-0.98, 1.439, 4.486], [-3.246, 2.746, 4.489], [-0.759, 4.444, 4.475], [-3.47, 5.757, 4.479], [-4.987, -0.003, 5.299], [-7.474, -4.321, 5.306], [-2.49, 4.319, 5.312], [-2.485, 1.438, 5.916], [-4.969, -2.868, 5.898], [-0.009, 5.748, 5.892], [-6.738, 2.993, 6.689], [-3.979, 4.313, 6.704], [-6.487, 0.006, 6.693], [-6.712, -3.014, 6.701], [-4.207, -1.292, 6.712], [-1.517, -0.01, 6.727], [-1.727, 5.614, 6.727], [-1.721, 3.021, 6.731], [-4.233, 1.33, 6.757], [-5.009, 2.916, 7.458], [-7.442, -1.438, 7.496], [-2.482, 7.173, 7.552], [-4.965, 0.026, 8.151], [-0.017, 0.001, 8.172], [-2.449, 4.278, 8.181], [-5.703, 4.132, 8.837], [-5.931, -1.428, 8.898], [-0.805, 1.59, 8.906], [-3.262, 5.851, 8.931], [-0.972, 7.189, 8.98], [-3.255, -0.11, 9.025], [-0.706, 4.242, 9.028], [-3.391, 2.811, 9.055], [-5.814, 1.477, 9.06], [-4.981, 5.722, 9.789], [-2.414, 1.398, 9.975], [-0.052, 5.836, 10.05], [-4.988, 2.763, 10.233], [-7.435, -1.429, 10.23], [-2.498, -1.442, 10.347], [-6.549, -2.923, 10.852], [-4.38, 4.32, 11.14], [-4.182, -1.69, 11.218], [-1.6, 5.768, 11.197], [-1.731, 0.06, 11.213], [-6.581, 2.752, 11.271], [-1.585, 2.841, 11.329], [-4.116, 1.436, 11.37], [-6.755, -0.19, 11.626], [-2.651, 4.388, 11.864], [-4.909, -0.212, 12.072], [-6.429, 4.414, 12.102], [-1.422, 0.051, 13.046], [-0.479, 3.258, 13.003], [-3.841, 1.908, 13.226], [-4.399, 6.018, 13.416], [-6.94, -2.951, 14.217], [-3.066, 3.946, 14.288], [-3.476, -0.377, 14.309], [-1.967, 6.117, 14.858], [-5.648, 3.716, 15.006], [-5.834, -0.587, 15.006], [-1.96, 1.66, 15.092], [-0.753, 3.821, 15.615], [-0.787, 8.09, 15.744], [-4.492, 1.689, 15.808], [-4.488, 5.932, 15.927], [-6.972, -2.626, 16.734], [-3.241, -0.543, 16.807], [-6.982, 1.652, 16.595], [-3.307, 3.78, 16.834], [-1.957, 5.911, 17.454], [-5.83, 3.817, 17.579], [-1.991, 1.654, 17.607], [-5.74, -0.43, 17.54], [-0.783, 8.098, 18.379], [-4.49, 5.981, 18.44], [-0.742, 3.813, 18.341], [-4.501, 1.69, 18.4], [-3.228, 3.813, 19.324], [-6.972, 1.619, 19.247], [-3.242, -0.478, 19.296], [-6.996, -2.642, 19.232], [-1.998, 5.976, 19.981], [-5.757, 3.831, 20.124], [-1.994, 1.653, 20.181], [-5.741, -0.508, 20.155], [-4.506, 1.668, 20.966], [-0.762, 3.84, 20.947], [-4.469, 6.004, 20.974], [-0.789, 8.089, 20.975], [-3.284, 3.807, 21.897], [-6.946, 1.652, 21.856], [-3.265, -0.435, 21.917], [-7.012, -2.685, 21.717]]}}, {"contact_face": "(110)", "contact_strains_percent": [6.9, -5.0], "area_angstrom2": 64.5, "formula": "Ga98O99Ru27", "electron_barrier_eV": 0.3, "hole_barrier_eV": 4.32, "interface_energy_J_per_m2": 1.49, "rough_electron_barriers_at_the_semiconductors_upper_and_lower_faces_from_the_field_in_its_middle_eV": [-0.11, 0.72], "k_mesh": [6, 2, 1], "largest_force_eV_per_angstrom": 0.08, "relaxation_settled": true, "thickest_mixed_layer_angstrom": 0.0, "contact_atoms": 61, "contact_atoms_over_3.6_angstrom_from_the_semiconductors": 37, "structure_from_the_learned_potential": {"lattice_angstrom": [[4.984, 0.0, 0.0], [-2.492, 12.95, 0.0], [-0.441, -4.01, 38.306]], "species": ["Ga", "Ru", "Ga", "Ru", "Ga", "Ga", "Ga", "Ru", "Ru", "Ru", "Ru", "Ga", "Ga", "Ga", "Ga", "Ga", "O", "O", "O", "O", "O", "O", "O", "O", "O", "Ga", "Ga", "Ga", "Ga", "Ga", "Ga", "O", "O", "O", "O", "O", "O", "O", "O", "O", "Ga", "Ga", "Ga", "Ga", "Ga", "Ga", "O", "O", "O", "O", "O", "O", "O", "O", "O", "Ga", "Ga", "Ga", "Ga", "Ga", "Ga", "O", "O", "O", "O", "O", "O", "O", "O", "O", "Ga", "Ga", "Ga", "Ga", "Ga", "Ga", "O", "O", "O", "O", "O", "O", "O", "O", "O", "Ga", "Ga", "Ga", "Ga", "Ga", "Ga", "O", "O", "O", "O", "O", "O", "O", "O", "O", "Ga", "Ga", "Ga", "Ga", "Ga", "Ga", "O", "O", "O", "O", "O", "O", "O", "O", "O", "Ga", "Ga", "Ga", "Ga", "Ga", "Ga", "O", "O", "O", "O", "O", "O", "O", "O", "O", "Ga", "Ga", "Ga", "Ga", "Ga", "Ga", "O", "O", "O", "O", "O", "O", "O", "O", "O", "Ga", "Ga", "Ga", "Ga", "Ga", "Ga", "O", "O", "O", "O", "O", "O", "O", "O", "O", "Ga", "Ga", "Ga", "Ga", "Ga", "Ga", "Ga", "O", "O", "O", "O", "O", "O", "O", "O", "O", "Ga", "Ga", "Ga", "Ga", "Ga", "Ga", "Ga", "Ru", "Ru", "Ru", "Ru", "Ru", "Ru", "Ga", "Ga", "Ga", "Ga", "Ga", "Ru", "Ga", "Ru", "Ga", "Ru", "Ga", "Ru", "Ga", "Ru", "Ga", "Ru", "Ga", "Ru", "Ga", "Ru", "Ga", "Ru", "Ga", "Ru", "Ga", "Ru", "Ga", "Ru", "Ga", "Ru", "Ga", "Ru", "Ga", "Ru", "Ga"], "cartesian_positions_angstrom": [[1.007, 12.31, -14.747], [1.61, 7.134, -14.725], [-0.887, 7.288, -14.633], [4.566, 1.858, -14.706], [2.506, 9.768, -14.532], [2.072, 1.888, -14.494], [0.448, 4.814, -14.469], [-1.513, 12.448, -14.528], [2.908, 4.305, -14.45], [0.024, 9.754, -14.454], [-0.078, 3.028, -12.794], [-0.185, 11.459, -12.568], [2.364, 7.149, -12.474], [0.061, 0.088, -12.231], [-0.045, 8.747, -12.154], [2.483, 4.281, -12.059], [0.791, 12.868, -11.481], [0.813, 1.607, -11.315], [3.195, 8.529, -11.291], [3.485, 2.875, -11.251], [3.188, 5.906, -11.213], [0.848, 7.263, -11.259], [0.764, 4.273, -11.198], [-1.546, 11.532, -11.178], [0.726, 10.236, -11.151], [2.526, 1.382, -10.45], [2.463, 10.085, -10.368], [-0.034, 5.794, -10.36], [0.031, 2.886, -9.832], [-0.025, 11.46, -9.73], [2.481, 7.211, -9.696], [4.026, 1.422, -9.063], [1.756, 0.129, -9.044], [1.762, 2.746, -9.027], [-0.764, 4.451, -9.007], [-0.762, 7.08, -8.982], [1.726, 11.401, -8.982], [1.709, 8.772, -8.982], [-1.016, 10.04, -8.966], [1.499, 5.768, -8.978], [0.005, 0.015, -8.157], [2.495, 4.307, -8.148], [-0.01, 8.63, -8.103], [2.5, 1.449, -7.577], [2.487, 10.08, -7.516], [-0.001, 5.742, -7.521], [0.759, 1.314, -6.781], [3.263, 3.005, -6.768], [3.47, 0.006, -6.767], [-1.724, 11.653, -6.76], [0.986, 4.3, -6.756], [3.241, 5.628, -6.75], [0.754, 7.322, -6.74], [0.746, 9.951, -6.742], [-1.523, 8.627, -6.732], [2.487, 7.189, -5.885], [0.003, 11.526, -5.893], [0.003, 2.869, -5.902], [2.495, 4.311, -5.301], [-0.005, 8.636, -5.28], [4.985, 0.002, -5.31], [-0.751, 4.19, -4.507], [1.731, 5.881, -4.503], [-0.98, 7.19, -4.496], [1.735, 8.507, -4.497], [-0.762, 10.207, -4.5], [1.517, 11.509, -4.509], [-0.754, 12.827, -4.507], [4.227, 1.568, -4.509], [1.517, 2.87, -4.508], [0.0, 5.755, -3.657], [2.492, 10.072, -3.657], [2.492, 1.439, -3.657], [2.492, 7.194, -3.064], [0.0, 11.511, -3.064], [0.0, 2.878, -3.064], [3.249, 8.761, -2.24], [0.757, 7.066, -2.24], [3.471, 5.755, -2.24], [3.249, 0.128, -2.24], [-1.736, 11.382, -2.24], [0.979, 10.072, -2.24], [0.757, 4.445, -2.24], [3.249, 2.75, -2.24], [0.979, 1.439, -2.24], [0.0, 8.633, -1.417], [0.0, 0.0, -1.417], [2.492, 4.316, -1.417], [0.0, 5.755, -0.823], [2.492, 10.072, -0.823], [2.492, 1.439, -0.823], [1.736, 5.627, 0.0], [-0.757, 7.322, 0.0], [1.513, 8.633, 0.0], [-0.757, 9.944, 0.0], [1.736, 11.639, 0.0], [-0.979, 12.95, 0.0], [4.228, 1.311, 0.0], [1.736, 3.006, 0.0], [4.005, 4.316, 0.0], [2.492, 7.194, 0.823], [0.0, 11.511, 0.823], [0.0, 2.878, 0.823], [0.0, 8.633, 1.417], [2.492, 12.95, 1.417], [2.492, 4.316, 1.417], [0.757, 10.2, 2.24], [3.249, 8.505, 2.24], [0.979, 7.194, 2.24], [0.757, 1.567, 2.24], [0.757, 12.821, 2.24], [-1.513, 11.511, 2.24], [3.249, 5.884, 2.24], [0.757, 4.188, 2.24], [3.471, 2.878, 2.24], [2.492, 10.072, 3.064], [2.492, 1.439, 3.064], [0.0, 5.755, 3.064], [2.492, 7.194, 3.657], [0.0, 11.511, 3.657], [0.0, 2.878, 3.657], [-0.758, 7.053, 4.522], [1.744, 8.746, 4.514], [-0.979, 10.08, 4.495], [1.728, 11.386, 4.512], [1.731, 0.139, 4.519], [4.004, 1.46, 4.527], [1.719, 2.751, 4.525], [-0.74, 4.442, 4.518], [1.51, 5.75, 4.525], [0.006, 8.645, 5.282], [2.479, 12.954, 5.32], [2.506, 4.309, 5.222], [2.505, 10.1, 5.891], [2.47, 1.419, 5.909], [-0.008, 5.748, 5.913], [-1.471, 8.657, 6.712], [-1.714, 11.656, 6.741], [0.779, 9.927, 6.735], [3.488, 0.02, 6.768], [3.202, 5.628, 6.755], [3.208, 3.01, 6.767], [0.762, 7.274, 6.79], [0.765, 1.329, 6.816], [0.861, 4.281, 6.845], [2.529, 7.267, 7.477], [0.024, 11.505, 7.521], [-0.082, 2.819, 7.62], [2.423, 4.305, 8.002], [0.018, 8.633, 8.143], [-2.461, 12.936, 8.196], [1.766, 8.486, 8.943], [1.575, 11.466, 8.96], [-0.765, 10.173, 8.98], [-0.991, 7.166, 8.986], [-0.728, 12.849, 9.014], [4.24, 1.584, 9.064], [4.033, 4.217, 9.218], [1.698, 5.653, 9.207], [1.6, 2.94, 9.242], [-0.069, 5.766, 10.003], [2.542, 10.123, 9.976], [2.472, 1.343, 10.095], [2.46, 7.247, 10.284], [0.065, 11.491, 10.281], [-0.048, 2.688, 10.536], [2.458, 4.274, 10.67], [0.982, 10.069, 11.169], [0.79, 7.079, 11.156], [0.873, 12.953, 11.173], [3.182, 8.726, 11.283], [3.348, 5.825, 11.293], [-1.493, 11.326, 11.314], [3.255, 2.767, 11.444], [0.692, 4.305, 11.368], [1.01, 1.466, 11.445], [-0.044, 8.675, 11.823], [1.012, 12.632, 12.945], [-1.528, 11.881, 13.053], [1.773, 1.976, 13.076], [2.115, 9.275, 13.175], [3.38, 6.516, 13.26], [0.604, 4.598, 13.286], [0.899, 7.09, 13.402], [1.885, 11.158, 14.781], [2.294, 0.319, 14.874], [1.03, 3.05, 15.137], [3.167, 8.276, 15.22], [-0.515, 5.56, 15.342], [3.497, 3.166, 15.256], [4.848, 0.726, 15.283], [-0.687, 10.748, 15.315], [1.986, 5.689, 15.408], [0.656, 8.375, 15.456], [1.307, 6.998, 17.459], [-1.188, 6.942, 17.361], [2.706, 4.328, 17.425], [0.231, 4.311, 17.424], [-0.1, 9.652, 17.438], [2.386, 9.652, 17.278], [-1.695, 12.192, 17.325], [0.8, 12.207, 17.262], [4.178, 1.792, 17.399], [1.7, 1.77, 17.336], [-0.455, 5.704, 19.483], [2.037, 5.668, 19.484], [0.968, 3.048, 19.536], [3.465, 3.09, 19.538], [3.106, 8.306, 19.393], [0.598, 8.301, 19.515], [1.534, 10.912, 19.43], [-0.974, 10.956, 19.493], [2.491, 0.5, 19.472], [0.005, 0.491, 19.506], [2.807, 4.47, 21.574], [0.305, 4.469, 21.593], [4.207, 1.787, 21.64], [1.733, 1.682, 21.613], [1.322, 6.996, 21.56], [-1.181, 7.01, 21.618], [-0.194, 9.631, 21.546], [2.313, 9.502, 21.442], [-1.809, 12.111, 21.695], [0.705, 12.164, 21.57]]}, "structure_relaxed_in_r2scan": {"lattice_angstrom": [[4.984, 0.0, 0.0], [-2.492, 12.95, 0.0], [-0.43, -3.989, 38.313]], "species": ["Ga", "Ru", "Ga", "Ru", "Ga", "Ga", "Ga", "Ru", "Ru", "Ru", "Ru", "Ga", "Ga", "Ga", "Ga", "Ga", "O", "O", "O", "O", "O", "O", "O", "O", "O", "Ga", "Ga", "Ga", "Ga", "Ga", "Ga", "O", "O", "O", "O", "O", "O", "O", "O", "O", "Ga", "Ga", "Ga", "Ga", "Ga", "Ga", "O", "O", "O", "O", "O", "O", "O", "O", "O", "Ga", "Ga", "Ga", "Ga", "Ga", "Ga", "O", "O", "O", "O", "O", "O", "O", "O", "O", "Ga", "Ga", "Ga", "Ga", "Ga", "Ga", "O", "O", "O", "O", "O", "O", "O", "O", "O", "Ga", "Ga", "Ga", "Ga", "Ga", "Ga", "O", "O", "O", "O", "O", "O", "O", "O", "O", "Ga", "Ga", "Ga", "Ga", "Ga", "Ga", "O", "O", "O", "O", "O", "O", "O", "O", "O", "Ga", "Ga", "Ga", "Ga", "Ga", "Ga", "O", "O", "O", "O", "O", "O", "O", "O", "O", "Ga", "Ga", "Ga", "Ga", "Ga", "Ga", "O", "O", "O", "O", "O", "O", "O", "O", "O", "Ga", "Ga", "Ga", "Ga", "Ga", "Ga", "O", "O", "O", "O", "O", "O", "O", "O", "O", "Ga", "Ga", "Ga", "Ga", "Ga", "Ga", "Ga", "O", "O", "O", "O", "O", "O", "O", "O", "O", "Ga", "Ga", "Ga", "Ga", "Ga", "Ga", "Ga", "Ru", "Ru", "Ru", "Ru", "Ru", "Ru", "Ga", "Ga", "Ga", "Ga", "Ga", "Ru", "Ga", "Ru", "Ga", "Ru", "Ga", "Ru", "Ga", "Ru", "Ga", "Ru", "Ga", "Ru", "Ga", "Ru", "Ga", "Ru", "Ga", "Ru", "Ga", "Ru", "Ga", "Ru", "Ga", "Ru", "Ga", "Ru", "Ga", "Ru", "Ga"], "cartesian_positions_angstrom": [[0.969, 12.266, -14.741], [1.735, 7.063, -14.812], [-0.773, 7.37, -14.612], [4.554, 1.777, -14.669], [2.576, 9.781, -14.5], [2.059, 1.827, -14.489], [0.39, 4.803, -14.459], [-1.555, 12.442, -14.499], [2.833, 4.212, -14.463], [0.101, 9.756, -14.421], [-0.099, 3.004, -12.783], [-0.225, 11.462, -12.578], [2.36, 7.125, -12.525], [0.027, 0.076, -12.207], [-0.039, 8.77, -12.127], [2.464, 4.261, -12.067], [0.772, 12.84, -11.381], [0.791, 1.598, -11.269], [3.194, 8.519, -11.257], [3.47, 2.877, -11.201], [3.191, 5.901, -11.201], [0.877, 7.262, -11.231], [0.766, 4.274, -11.153], [-1.542, 11.518, -11.135], [0.734, 10.223, -11.091], [2.512, 1.393, -10.437], [2.47, 10.076, -10.352], [-0.041, 5.8, -10.372], [0.021, 2.892, -9.838], [-0.01, 11.479, -9.753], [2.475, 7.214, -9.753], [4.019, 1.436, -9.008], [1.756, 0.13, -8.994], [1.743, 2.751, -8.981], [-0.765, 4.457, -8.969], [-0.773, 7.08, -8.96], [1.727, 11.401, -8.933], [1.726, 8.763, -8.939], [-1.004, 10.058, -8.925], [1.5, 5.786, -8.946], [0.008, 0.019, -8.156], [2.486, 4.32, -8.159], [-0.008, 8.632, -8.116], [2.502, 1.452, -7.579], [2.49, 10.083, -7.521], [-0.005, 5.748, -7.54], [0.764, 1.314, -6.741], [3.254, 3.008, -6.731], [3.472, 0.016, -6.725], [-1.728, 11.652, -6.717], [0.981, 4.313, -6.725], [3.245, 5.631, -6.718], [0.744, 7.322, -6.711], [0.754, 9.948, -6.706], [-1.521, 8.634, -6.7], [2.484, 7.192, -5.892], [0.005, 11.526, -5.896], [0.002, 2.874, -5.906], [2.495, 4.314, -5.314], [-0.006, 8.636, -5.293], [4.986, 0.004, -5.316], [-0.756, 4.188, -4.479], [1.736, 5.881, -4.478], [-0.982, 7.195, -4.469], [1.73, 8.504, -4.471], [-0.758, 10.204, -4.471], [1.515, 11.516, -4.479], [-0.758, 12.825, -4.477], [4.232, 1.568, -4.48], [1.515, 2.877, -4.482], [0.0, 5.755, -3.657], [2.492, 10.072, -3.657], [2.492, 1.439, -3.657], [2.492, 7.194, -3.064], [0.0, 11.511, -3.064], [0.0, 2.878, -3.064], [3.249, 8.761, -2.24], [0.757, 7.066, -2.24], [3.471, 5.755, -2.24], [3.249, 0.128, -2.24], [-1.736, 11.382, -2.24], [0.979, 10.072, -2.24], [0.757, 4.445, -2.24], [3.249, 2.75, -2.24], [0.979, 1.439, -2.24], [0.0, 8.633, -1.417], [0.0, 0.0, -1.417], [2.492, 4.316, -1.417], [0.0, 5.755, -0.823], [2.492, 10.072, -0.823], [2.492, 1.439, -0.823], [1.736, 5.627, 0.0], [-0.757, 7.322, 0.0], [1.513, 8.633, 0.0], [-0.757, 9.944, 0.0], [1.736, 11.639, 0.0], [-0.979, 12.95, 0.0], [4.228, 1.311, 0.0], [1.736, 3.006, 0.0], [4.005, 4.316, 0.0], [2.492, 7.194, 0.823], [0.0, 11.511, 0.823], [0.0, 2.878, 0.823], [0.0, 8.633, 1.417], [2.492, 12.95, 1.417], [2.492, 4.316, 1.417], [0.757, 10.2, 2.24], [3.249, 8.505, 2.24], [0.979, 7.194, 2.24], [0.757, 1.567, 2.24], [0.757, 12.821, 2.24], [-1.513, 11.511, 2.24], [3.249, 5.884, 2.24], [0.757, 4.188, 2.24], [3.471, 2.878, 2.24], [2.492, 10.072, 3.064], [2.492, 1.439, 3.064], [0.0, 5.755, 3.064], [2.492, 7.194, 3.657], [0.0, 11.511, 3.657], [0.0, 2.878, 3.657], [-0.754, 7.059, 4.488], [1.742, 8.755, 4.48], [-0.978, 10.078, 4.472], [1.737, 11.392, 4.486], [1.733, 0.143, 4.494], [4.005, 1.453, 4.498], [1.729, 2.752, 4.489], [-0.75, 4.445, 4.486], [1.508, 5.745, 4.485], [0.012, 8.645, 5.295], [2.486, 12.961, 5.334], [2.497, 4.31, 5.235], [2.51, 10.107, 5.902], [2.476, 1.426, 5.92], [-0.007, 5.752, 5.908], [-1.472, 8.656, 6.677], [-1.705, 11.671, 6.712], [0.776, 9.942, 6.702], [3.488, 0.019, 6.737], [3.204, 5.637, 6.7], [3.235, 3.013, 6.729], [0.772, 7.288, 6.73], [0.761, 1.345, 6.784], [0.906, 4.281, 6.767], [2.53, 7.267, 7.481], [0.029, 11.513, 7.539], [-0.056, 2.855, 7.645], [2.449, 4.308, 7.983], [0.018, 8.645, 8.157], [-2.45, 12.954, 8.212], [1.771, 8.483, 8.882], [1.582, 11.48, 8.93], [-0.77, 10.208, 8.924], [-0.988, 7.168, 8.916], [-0.713, 12.865, 8.994], [4.252, 1.58, 9.033], [4.086, 4.225, 9.083], [1.706, 5.665, 9.13], [1.588, 2.936, 9.16], [-0.062, 5.772, 9.974], [2.553, 10.144, 9.996], [2.493, 1.355, 10.11], [2.465, 7.264, 10.268], [0.071, 11.5, 10.293], [-0.022, 2.701, 10.506], [2.444, 4.302, 10.657], [0.962, 10.048, 11.09], [0.79, 7.09, 11.085], [0.888, 12.957, 11.158], [3.216, 8.731, 11.182], [3.359, 5.823, 11.212], [-1.5, 11.351, 11.297], [3.276, 2.789, 11.312], [0.686, 4.329, 11.31], [1.023, 1.492, 11.426], [-0.047, 8.663, 11.847], [1.031, 12.671, 12.959], [-1.514, 11.838, 13.09], [1.67, 1.93, 13.148], [2.064, 9.258, 13.252], [3.414, 6.527, 13.3], [0.602, 4.565, 13.314], [0.915, 7.061, 13.375], [1.862, 11.148, 14.775], [2.289, 0.289, 14.874], [0.995, 3.034, 15.176], [3.14, 8.258, 15.242], [-0.53, 5.481, 15.361], [3.46, 3.113, 15.309], [4.842, 0.712, 15.325], [-0.706, 10.722, 15.352], [1.975, 5.711, 15.409], [0.619, 8.326, 15.467], [1.301, 7.031, 17.463], [-1.198, 6.877, 17.368], [2.661, 4.321, 17.442], [0.195, 4.249, 17.47], [-0.132, 9.629, 17.464], [2.363, 9.636, 17.269], [-1.71, 12.185, 17.343], [0.79, 12.185, 17.244], [4.176, 1.786, 17.457], [1.693, 1.763, 17.358], [-0.411, 5.678, 19.484], [2.072, 5.697, 19.479], [0.942, 2.975, 19.618], [3.437, 3.108, 19.595], [3.116, 8.306, 19.369], [0.6, 8.266, 19.543], [1.491, 10.865, 19.404], [-1.01, 10.949, 19.512], [2.49, 0.474, 19.449], [-0.022, 0.459, 19.565], [2.913, 4.619, 21.618], [0.4, 4.481, 21.602], [4.043, 1.779, 21.742], [1.587, 1.495, 21.596], [1.359, 6.977, 21.593], [-1.13, 7.068, 21.624], [-0.205, 9.614, 21.563], [2.296, 9.474, 21.424], [-1.838, 12.044, 21.718], [0.686, 12.108, 21.562]]}}], "notes_on_the_results": {"notes": ["at electron barriers under 0.27 eV the Fermi level is inside r²SCAN's own conduction band, whose electrons may hold the barrier up", "the search could add or remove atoms at the chemical potentials given, as if from a reservoir, and the interface energy includes what that gained; had the two crystals been their only source, with pure elements left over, the same cells would give 1.79 J/m², or less if those elements reacted in turn"]}, "run_times": ["structure search with the learned potential PET-MAD, 2 runs (222 to 224 atoms): 700 to 719 s each on 16 vCPUs (AMD EPYC).", "r²SCAN relaxation in our DFT code, 2 runs (222 to 224 atoms): 630 to 657 s each on 16 vCPUs (Intel Xeon).", "r²SCAN single point in our DFT code (222 atoms): 257 s on 60 vCPUs (AMD EPYC).", "r²SCAN single point in our DFT code (224 atoms): 326 s on 16 vCPUs (Intel Xeon)."]}